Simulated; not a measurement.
{"formula": "LiTl2U2S6", "space_group": "C2/m", "property": "Bader charges", "method": {"name": "r²SCAN+rVV10, with Bader's analysis of the density", "program": "our DFT code", "known_error": "In our tests on over 100 crystals, our DFT code's and VASP's mean charges of an element differed by 0.01 e in the median, and by about 0.3 e at most, in perchlorates, where our DFT code's match a calculation with all the electrons."}, "notes": ["A Bader charge is not an oxidation state: in a salt it's usually smaller, and in an alloy it also counts how the atoms share the space.", "Our own script averages the atoms' charges, and gives any maximum of the density on a bond between two like atoms of a non-metal or metalloid to those atoms.", "Electrons between the atoms, as in an electride, count as an atom's unless the density has a maximum there.", "The values leave out spin–orbit coupling.", "The remaining notes are on the crystal's structure and ground state.", "A partly filled 5f shell has several states in r²SCAN, and a calculation can end in one that is up to 0.1 eV per atom above the lowest, with another gap and another ranking of the magnetic orders.", "The ground state's moments on uranium are the spins alone, without the orbital moments that spin–orbit coupling brings. The real moments on uranium, and their order, may be quite different, or they may vanish.", "r²SCAN puts the filled 5f levels of uranium too high and the empty ones too low, which can close a gap.", "The ground state's two gaps alone don't show whether spin–orbit coupling has inverted the bands.", "r²SCAN+rVV10 can give a metal moments that are too large, or that the real one lacks, and can choose the wrong order."], "caution": "The crystal's structure or ground state is in some doubt; see the notes after the results.", "values": {"mean_charges_e": {"Li": 0.91, "Tl": 0.64, "U": 2.14, "S": -1.08}, "mean_basin_volumes_Å3": {"Li": 4.2, "Tl": 31.3, "U": 18.9, "S": 31.3}}, "structure": {"cell": {"a": 6.824, "b": 11.919, "c": 7.674, "beta": 105.81}, "sites": [["Li", "2a", 0, 0, 0], ["Tl", "4h", 0, 0.1575, 0.5], ["U", "4g", 0, 0.334, 0], ["S", "4i", 0.28, 0, 0.8128], ["S", "8j", 0.2358, 0.1783, 0.1984]], "relaxed_in": "r²SCAN+rVV10", "starting_structure": "a calculated one from the Alexandria database"}, "ground_state": {"method": "r²SCAN+rVV10", "program": "our DFT code", "energy_above_hull_meV_per_atom": 18, "magnetic_order": "antiferromagnetic", "kind_of_order_is_decided_in_this_method": false}, "notes_on_the_results": {"notes": ["The basins leave out 3% of the cell, where the density is under 0.001 electrons per bohr³.", "The remaining notes are on the crystal's structure and ground state.", "The magnetic order is undecided, since the lowest states are too close to rank with confidence.", "The ground state's bands, in r²SCAN+rVV10, touch or overlap only slightly, and that functional can close a real gap."]}, "run_times": {"this_property": ["Our DFT code, r²SCAN+rVV10 single point with Bader charges (22 atoms, 180 k-points, spin-polarised): 5.8 min on 16 vCPUs (Intel Xeon)."]}}